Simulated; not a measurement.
{"fragment": "H", "formula": "H", "covered_by": "CO*, 10 in the cell, or 9.1 a nm²", "face": "Ir(211)", "about": "Part of a network of reactions for the thermal atomic layer deposition of Ir on itself. The slab was cut from the crystal at rev-vdW-DF2's lattice (a = 3.859 Å), and is 8.5 Å thick, with its lowest 50% of atoms held. It has (111) terraces three atoms wide, between (100) steps. In rev-vdW-DF2's tests of this slab with Cl, CO and an adatom, a finer k-mesh than the energies' moved an energy of adsorption by up to 0.008 eV (0.4%), a wider cell (where the site was the same) by 0.009 eV (0.5%), and more held layers by 0.02 eV (1.2%), where the percentages are of those energies' mean size.", "method": "Plane-wave PAW DFT in our DFT code. rev-vdW-DF2 made the structures and vibrations, from starts that learned potentials proposed, and r²SCAN+rVV10, optB88-vdW and RPBE are single points on those structures. optB88-vdW is close kin to rev-vdW-DF2, so their agreement shows little. RPBE has no dispersion, so it binds large fragments too weakly, to the slab and to each other. A star marks what is adsorbed. Energies are electronic, with no zero-point energy unless they say so. PET-MAD ran with D3 dispersion. The slab is Ir72, with its lowest 36 atoms held, in a cell of 1.09 nm² by 25 Å, with a dipole correction. Its k-mesh is 2×2 shifted for structures and 3×3 shifted for energies, which are extrapolated from a Gaussian smearing of 0.2 eV. Each energy had a search for lower electronic states. rev-vdW-DF2's also tested for a magnet, and the other methods have spin only where it found one. In a bond or a structure the slab's atoms are marked (s) and the layer's (l), and z is from the slab's highest atom under the layer alone. Atoms count as bonded within 1.22 times the sum of their covalent radii plus 0.1 Å, and hollows of different stacking aren't told apart. Wavenumbers are with the slab held still, so by the reduced mass the stretch of a bond to one of its atoms is too low, by up to about half where that atom is much the lighter. The layer is held still too, so the stretch of a heavy atom's bond to one of its light atoms can be several times too low. The layer's copies are spectators, and whatever the equation names is added to them. Every structure has that same count, which stay whole on the slab but are arranged anew, and its energy is taken against the layer alone, as its own search arranged it, which needn't be the lowest way. What is added can squeeze the spectators into the rest of a small cell, which can cost more than on a wide face at this coverage. Only a metal atom that is added, bare or in a complex, may bond to spectators, and not if one of its ligands is their like. Any other bond to one counts as another species, and so as another step. Whether such a layer would form, or last at a process's temperature, isn't tested here.", "the_layer_alone_in_rev-vdW-DF2": {"copies_by_their_bonds": {"C to 1 Ir": 10}}, "known_errors": ["Against 9 binding energies of H, O and small molecules on Ru, Rh and Ir, derived from measurements, the mean absolute error was 0.33 eV (29% of the mean size) in rev-vdW-DF2, 0.49 (43%) in r²SCAN+rVV10, 0.33 (29%) in optB88-vdW and 0.29 (25%) in RPBE. In rev-vdW-DF2, all of them were too strong. RPBE's error is mostly that of NH₃ and two alkanes, which it binds too weakly or not at all. In rev-vdW-DF2, 7 differences between them of over 0.2 eV (0.61 on average) were 25% off, and 100% had the right sign. So rev-vdW-DF2 missed our pass mark (0.2 eV and 25%, with differences under 50% off and 85% right in sign). Trends between faces are barely tested. No measured case had a halogen, a precursor or a large ligand, or was on Mo or a compound.", "That check is of clean faces. Among spectators only two values were checked, water's binding among O on Ru and CO's barrier to burning among O on Rh (with 0.44 of a layer, against the measured 0.5), and the mean absolute error was 0.18 eV (20% of the mean size) in rev-vdW-DF2, 0.33 (37%) in r²SCAN+rVV10, 0.18 (21%) in optB88-vdW and 0.27 (30%) in RPBE. These are too few for a pass.", "A lower arrangement may exist. A fragment that is no step's reactant has seldom had such a start.", "Of 161 random states and tops on covered faces, a search twice as long from another seed found one lower by over 0.1 eV for 29 (18%), by 1.12 eV at most, and only a higher one for 25. It found one for 1 of the 2 that had none.", "In 14 random cases with no spin in the narrower cells, VASP's r²SCAN+rVV10 gave the saddles' heights over their two ends within 0.008 eV of this program's on average (1.0% of their mean size), and 0.04 eV at worst."], "search": "The learned potential PET-MAD relaxed 68 starts, and then 32 changes to the lowest. Some were set aside, as it bonded to a spectator (12 starts). Another learned potential relaxed the lowest again. DFT relaxed 5 of the proposed structures.", "reaction": "0.5 H2(g) → H*", "its_energy_eV": {"covered": {"rev-vdW-DF2": -0.45, "r²SCAN+rVV10": -0.6, "optB88-vdW": -0.39, "RPBE": -0.27, "range": "0.33 eV, 77% of their mean size (0.21 eV without RPBE)", "signs": "agree"}, "clean": {"rev-vdW-DF2": -0.77, "r²SCAN+rVV10": -0.91, "optB88-vdW": -0.71, "RPBE": -0.65}}, "rise_from_the_clean_face_eV": {"rev-vdW-DF2": 0.31, "r²SCAN+rVV10": 0.32, "optB88-vdW": 0.32, "RPBE": 0.38, "range": "0.07 eV, 21% of their mean size (0.01 eV without RPBE)", "signs": "agree"}, "in_rev-vdW-DF2": {"bonded": "H to 2 Ir", "bonded_on_the_clean_face": "H to 2 Ir", "bonds_to_the_slab_Å": {"H1–Ir(s)": [1.77, 1.79]}, "bader_charge_e": -0.1, "work_function_eV": {"the_layer_alone": 6.43, "with_it": 6.41}, "wavenumbers_cm-1": "509 1019 1406", "to_the_nearest_spectators_Å": ["H1–C(l) 2.72", "H1–C(l) 2.73", "H1–C(l) 3.19"], "structure_Å": "H1 0.00 0.00 0.17; Ir(s) 0.31 0.45 -1.51; Ir(s) -1.16 -1.35 0.05; C(l) 0.46 2.49 1.16; C(l) -1.37 -1.64 1.88; C(l) 1.30 -2.45 1.75"}, "run_times": ["a search for a fragment's layers with the learned potential PET-MAD (116 atoms): 2,679 s on 16 vCPUs (AMD EPYC).", "anneals by molecular dynamics, and relaxations with a learned potential, and not DFT (92 atoms): 145 s on one shared H100.", "relaxations with a learned potential, and not DFT, 2 runs (92 to 93 atoms): 2 s each on one shared H100.", "rev-vdW-DF2 relaxation of a slab in our DFT code, 9 runs (92 to 93 atoms): 121 to 552 s each on 16 vCPUs (AMD EPYC, Intel Xeon).", "rev-vdW-DF2 single point on a slab in our DFT code, with a search for lower electronic states, 3 runs (92 to 93 atoms): 45 to 515 s each on 16 vCPUs (AMD EPYC, Intel Xeon).", "a search for a fragment's poses with the learned potential PET-MAD (73 atoms): 38 s on 16 vCPUs (AMD EPYC).", "a search for a fragment's poses among spectators with the learned potential PET-MAD (93 atoms): 283 s on 16 vCPUs (AMD EPYC).", "r²SCAN+rVV10 single point on a slab in our DFT code, with a search for lower electronic states, 2 runs (92 to 93 atoms): 235 to 243 s each on 16 vCPUs (AMD EPYC).", "optB88-vdW single point on a slab in our DFT code, with a search for lower electronic states, 2 runs (92 to 93 atoms): 72 to 83 s each on 16 vCPUs (AMD EPYC, Intel Xeon).", "RPBE single point on a slab in our DFT code, with a search for lower electronic states, 2 runs (92 to 93 atoms): 44 to 74 s each on 16 vCPUs (AMD EPYC).", "rev-vdW-DF2 force constants of an adsorbate by finite differences in our DFT code (93 atoms): 156 s on 16 vCPUs (AMD EPYC)."]}